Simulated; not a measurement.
{"formula": "Ba2IrPtZn6", "space_group": "Fm-3m", "property": "surface energy and work function", "of": {"face": "(1 1 1)", "terminations": ["Pt, with BaZn3 at 1.41 Å beneath it as cut", "BaZn3, with Ir at 1.40 Å beneath it as cut"]}, "method": {"name": "r²SCAN on a slab", "program": "dft", "known_error": "In our r²SCAN tests, work functions were 0.2 eV too low on average and up to 0.7 (37 faces of 16 crystals), and five elements' mean surface energies within 21% of measurement; compounds' are untested."}, "notes": ["The surface stress is rough: in our test on one face of a metal, it went from 0.8 to 1.9 N/m with the mesh and the thickness.", "The cut breaks 14.6 Ba–Zn (3.45 Å) and 7.3 Pt–Zn (2.45 Å) bonds per nm², for the two new faces together.", "The slab's two sides differ, so its energy and stress are their means, and any pair of numbers is in the order of the terminations.", "The slab is bare and stoichiometric. A learned potential (PET-OMat) chose its cut and starting positions, from which r²SCAN relaxed it, with its middle held. A reconstruction may have been missed, and no other thickness was tried.", "The values leave out spin–orbit coupling."], "values": {"mean_surface_energy_J_per_m2": 1.03, "work_function_eV": [3.35, 2.43], "mean_tensile_surface_stress_averaged_over_directions_N_per_m": 0.5, "outer_atoms_move_out_from_slab_middle_A": [{"Pt": -0.5}, {"Zn": -0.37, "Ba": 0.06}]}, "structure": {"cell": {"a": 9.758}, "sites": [["Ba", "8c", 0.25, 0.25, 0.25], ["Ir", "4a", 0, 0, 0], ["Pt", "4b", 0.5, 0.5, 0.5], ["Zn", "24e", 0.2486, 0, 0]], "relaxed_in": "r²SCAN", "starting_structure": "a calculated one from the Alexandria database", "slab": {"atoms": 30, "thickness_A": 16.9, "surface_cell": {"a": 6.9, "b": 6.9, "gamma": 120.0}}}, "ground_state": {"method": "r²SCAN", "program": "dft", "energy_above_hull_meV_per_atom": 0, "magnetic_order": "none"}, "notes_on_the_results": {"notes": ["Another cut of this face gives 0.98 J/m²."]}, "run_times": {"this_property": ["The learned potential PET-OMat, first guess at the structure, which DFT may not use (10 atoms): 7 s on 4 vCPUs (AMD EPYC).", "The learned potential PET-OMat, screening and relaxations of candidate slabs, 3 runs (at most 112 atoms): from 86 s (1 face) to 3.5 min (8 faces) on 16 vCPUs (Intel Xeon), summing to 6.7 min.", "r²SCAN relaxation in a fixed cell, 6 runs (cell with vacuum): from 41 s (30 atoms, 24 k-points, 4 steps) to 2.2 min (60 atoms, 24 k-points, 5 steps) on 16 vCPUs (Intel Xeon), summing to 6.2 min.", "r²SCAN single point, 7 runs: from 19 s (30 atoms, 48 k-points, cell with vacuum) to 2.0 min (60 atoms, 40 k-points, cell with vacuum) on 16 vCPUs, summing to 8.7 min.", "r²SCAN single point, 3 runs (10 atoms): from 75 s (768 k-points) to 2.5 min (912 k-points) on 4 vCPUs (Intel Xeon), summing to 5.2 min.", "Together these used 6.1 vCPU-hours.", "These runs were for 6 cuts of its faces together."]}}